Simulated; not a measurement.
{"formula": "La3HfSb5", "space_group": "P6_3/mcm", "property": "optical response and colour of a metal", "method": {"name": "r²SCAN+rVV10", "program": "dft", "known_error": "In our tests on 21 metals, its reflectance near 633 nm missed the measured one by 4 percentage points in the median, but by 19 to 28 in copper, TiN and AuAl₂, and in an earlier test by 38 in VN."}, "notes": ["The spectrum is that of independent particles, without local fields or spin–orbit coupling. The free electrons' damping isn't calculated, but taken as 0.1 eV. The transitions between bands are smeared by 0.1 eV, and their lifetimes, which would smooth peaks and dips, are left out.", "A reflectance is a flat surface's at normal incidence, and the colour is that of its mirror reflection in daylight. They and ε are means over polarisations. The film is free-standing and has that mean ε, and the sunlight is AM1.5G. The sphere is far smaller than the wavelength, and a value for a range is a mean over photon energy.", "r²SCAN+rVV10 misplaces the f levels of La, so the transitions from or to them are unreliable.", "The lowest plasmon is taken as the first energy at which ε₁ rises through zero with an ε₂ under 2, or under 5 if that zero is sharp. The strongest peak of energy loss can lie far higher. Over 8 eV ε₁ often grazes zero, so the plasmon can be many eV wide, and another zero could have counted. Its energy hasn't been tested against measurement."], "structure": {"cell": {"a": 9.622, "c": 6.354}, "sites": [["La", "6g", 0.3825, 0, 0.25], ["Hf", "2b", 0, 0, 0], ["Sb", "4d", "1/3", "2/3", 0], ["Sb", "6g", 0.7437, 0, 0.25]], "relaxed_in": "r²SCAN+rVV10", "starting_structure": "a calculated one from the Materials Project"}, "values": {"unscreened_plasma_energy_of_free_electrons_eV": 3.11, "least_unscreened_plasma_energy_over_polarisations_eV": 1.8, "polarisation_of_plasmon_and_onset": "along c", "lowest_plasmon_eV": 14.56, "interband_onset_eV": null, "reflectance_percent": {"450 nm": 49, "550 nm": 49, "633 nm": 50, "650 nm": 49}, "permittivity_at_633_nm": {"ε1": 8.2, "ε2": 20}, "interband_ε2": {"0.5 eV": 27, "0.75 eV": 18, "1 eV": 12, "1.25 eV": 15, "1.5 eV": 17, "2 eV": 19, "3 eV": 16, "5 eV": 9.4}, "colour_CIELAB": {"L*": 75, "a*": 0, "b*": 0, "C*": 0}, "sunlight_absorbed_by_an_opaque_piece_percent": 51, "daylight_through_a_10_nm_film_percent": 24, "width_of_hyperbolic_range_eV": 0.0, "absorption_of_a_small_sphere_in_water_um2_per_um3": {"400 to 700 nm": 12, "700 to 1350 nm": 4.6}, "mean_interband_ε2_from_800_to_2500_nm": 16}, "ground_state": {"method": "r²SCAN+rVV10", "program": "dft", "energy_above_hull_meV_per_atom": 0, "magnetic_order": "none"}, "notes_on_the_results": {"notes": ["The free electrons' plasma energy is 3.11 eV (1.8 across c and 4.7 along c). The plasmon is given for light polarised along c, where the crystal conducts best. That polarisation's ε₁ first rises through zero at 1.16 eV, but with an ε₂ of 18 that is too damped to count as a plasmon. The lowest zero that is sharp, or has little loss, is the plasmon at 14.56 eV.", "Up to 8 eV, the mean ε₂ of the transitions between bands has a local peak of 20 at 1.8 eV. For light polarised along c, the ε₂ of the transitions between bands is already over 1 at 0.3 eV, the lowest energy that is looked at, so no onset is given. A clear window, in which it stays under 1 just above the plasmon, is looked for only where the plasmon lies under 5 eV.", "At 633 nm, depending on the polarisation, it reflects 47% across c and 54% along c, a contrast of 7 points.", "The absorption of a small sphere of it in water has no strong, clear peak between 0.5 and 5 eV, but rises to 55 μm² per μm³ by 5 eV. The sphere's plasmon needs ε₁ near −3.5 and a small ε₂.", "From 0.50 eV to 1.16 eV, ε₁ is negative for one polarisation and positive for another, and that is the widest of several such stretches. But to count as hyperbolic it has to be larger in size than ε₂ in both, and no such range is 0.05 eV wide. Within that stretch it comes nearest at 0.88 eV, where ε is 13 + 10i across c and −20 + 22i along c."]}, "run_times": {"this_property": ["r²SCAN+rVV10 single point with independent-particle optics (18 atoms, 175 k-points, 220 empty bands): 2.0 h on 16 vCPUs (AMD EPYC)."]}}